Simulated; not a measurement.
{"formula": "Li2PaSnCl8", "space_group": "P-1", "property": "Bader charges", "method": {"name": "r²SCAN+rVV10, with Bader's analysis of the density", "program": "our DFT code", "known_error": "In our tests on over 100 crystals, our DFT code's and VASP's mean charges of an element differed by 0.01 e in the median, and by about 0.3 e at most, in perchlorates, where our DFT code's match a calculation with all the electrons."}, "notes": ["Sites are numbered by element in the order of the structure's list, and are given only where an element's atoms differ by 0.05 e or more.", "A Bader charge is not an oxidation state: in a salt it's usually smaller, and in an alloy it also counts how the atoms share the space.", "Our own script averages the atoms' charges, and gives any maximum of the density on a bond between two like atoms of a non-metal or metalloid to those atoms.", "The values leave out spin–orbit coupling.", "The remaining notes are on the crystal's structure and ground state.", "Few compounds of Pa have been made, so a missing competing phase is likelier than usual.", "A partly filled 5f shell has several states in r²SCAN, and a calculation can end in one that is up to 0.1 eV per atom above the lowest, with another gap and another ranking of the magnetic orders.", "r²SCAN puts the filled 5f levels of protactinium too high and the empty ones too low, so the real gap may be much wider than r²SCAN's, as it was by 1.5 to 2 eV in our tests of three dioxides.", "With spin–orbit coupling a gap in r²SCAN+rVV10 is usually too narrow, so it needn't be nearer the real one than the gap without.", "r²SCAN+rVV10 can choose the wrong magnetic order, or give one to a crystal that really has none."], "caution": "The crystal's structure or ground state is in some doubt; see the notes after the results.", "structure": {"cell": {"a": 6.326, "b": 6.507, "c": 8.474, "alpha": 72.08, "beta": 90.1, "gamma": 78.72}, "sites": [["Li", "2i", 0.4561, 0.3586, 0.6737], ["Pa", "1a", 0, 0, 0], ["Sn", "1b", 0, 0, 0.5], ["Cl", "2i", 0.1142, 0.2347, 0.1786], ["Cl", "2i", 0.1017, 0.2594, 0.7047], ["Cl", "2i", 0.3873, 0.7487, 0.053], ["Cl", "2i", 0.4107, 0.7393, 0.5557]], "relaxed_in": "r²SCAN+rVV10", "starting_structure": "a calculated one from the Alexandria database"}, "values": {"mean_charges_e": {"Li": 0.9, "Pa": 2.49, "Sn": 1.38, "Cl": -0.71}, "charges_of_unlike_sites_e": {"Cl1": -0.64, "Cl2": -0.71, "Cl3": -0.69, "Cl4": -0.8}, "mean_basin_volumes_Å3": {"Li": 3.7, "Pa": 19.7, "Sn": 22.5, "Cl": 34.2}}, "ground_state": {"method": "r²SCAN+rVV10", "program": "our DFT code", "energy_above_hull_meV_per_atom": 58, "magnetic_order": "ferromagnetic", "kind_of_order_is_decided_in_this_method": false}, "notes_on_the_results": {"notes": ["The remaining notes are on the crystal's structure and ground state.", "The ground state's moments on protactinium are the spins alone, without the orbital moments that spin–orbit coupling brings. The real moments on protactinium, and their order, may be quite different, or they may vanish.", "The magnetic order is undecided, since the lowest states are too close to rank with confidence."]}, "run_times": {"this_property": ["Our DFT code, r²SCAN+rVV10 single point with Bader charges (12 atoms, 120 k-points, spin-polarised): 38 s on 16 vCPUs (AMD EPYC)."]}}